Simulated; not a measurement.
{"material": "amorphous Si₆₈Ba₁₆Al₁₀P₆ oxide", "nominal_atomic_percent": {"Al": 3.55, "Ba": 5.67, "O": 64.54, "P": 2.13, "Si": 24.11}, "how_its_cells_were_made": "The learned potential PET-MAD-S 1.6 cooled 6 melts of about 101 atoms (starting temperature 4000 to 4300 K) at 88 to 94 K/ps, with its pressure corrected to DFT's, to 45% of their starting temperature, and then to 300 K in a few ps. VASP, in r²SCAN+rVV10 without spin, then relaxed each glass's atoms and volume at 0 K. Springs kept the hot anions from pairing. So fast a quench leaves more disorder than a real glass has, and the composition may really crystallise or unmix.", "cells": 6, "density": {"method": "The volume that VASP's r²SCAN+rVV10 gave after the learned potential's quench.", "known_error": "It was 4% from the measured density (root mean square) in 45 oxide glasses and dense films.", "g_per_cm3": 2.96}, "thermal_conductivity": {"method": "Calculated by the harmonic theory of Allen and Feldman, in r²SCAN+rVV10 without spin, by our plane-wave PAW DFT code. That relaxed each cell's atoms again at its volume, to 0.003 eV/Å, and found its force constants by perturbation theory, at 500 eV and Γ. They were interpolated to 4×4×4 wavevectors, with the long-ranged forces of the Born charges. A mode's diffusivity sums its couplings to the others by the heat flux, and we gave that sum's delta function a Gaussian's standard deviation of 1.4 to 1.5 meV, which is four spacings of the lower half of the modes. The modes have Bose–Einstein statistics, and the structure is frozen at every temperature. Anharmonicity, the long free paths of sound waves, any electrons' heat and a film's interfaces are left out.", "known_error": "It usually reads low, and it failed its check on films. For about 55 bulk oxide glasses at room temperature, it gave a median 0.8 of the measured value, and 0.65 to 1.1 for eight in ten. About a quarter of those were measured as diffusivities, which we multiplied by our own heat capacities. For 19 oxide and nitride films the median was 0.8 too, but that range was 0.5 to 1.6, and it predicted the changes between one laboratory's films no better than assuming none. In–Zn and In–Ga–Zn oxides read 0.45 to 0.75, and no oxide of Hf or Zr could be checked. Other temperatures are nearly unchecked, and the cold values can be much lower still, as Si₃N₄'s was at 100 K.", "numerical_tests": "In tests on three to fourteen oxide cells each, other k-points, a higher cutoff or HSE06 moved the value at 300 K by under 2%. Twice the atoms moved Al₂O₃'s by 2%, and SiO₂'s by −1 ± 8%. VASP's force constants, with our own sum, agreed within 3% in two cells.", "at_300_k_w_per_m_k": 0.723, "its_standard_error_over_the_cells": 0.02, "by_cell_at_300_k_w_per_m_k": {"1": 0.696, "2": 0.754, "3": 0.693, "4": 0.783, "5": 0.718, "6": 0.694}, "thermal_diffusivity_at_300_k_mm2_per_s": 0.414, "by_temperature_w_per_m_k": {"100 K": 0.372, "150 K": 0.506, "200 K": 0.601, "250 K": 0.67, "300 K": 0.723, "400 K": 0.796, "500 K": 0.842, "600 K": 0.872}}, "minimum_thermal_conductivity": {"method": "Cahill and Pohl's formula, for comparison, with the speeds of sound from Voigt's averages of VASP's r²SCAN+rVV10 elastic constants. For those a learned potential proposed how the ions follow a strain.", "known_error": "For about 75 oxides and nitrides, the value at 300 K was a median 1.0 times the measured one, and 0.7 to 1.6 for eight in ten. Such cells' Young's moduli average about a fifth under the measured ones, so the speeds are probably a tenth low.", "longitudinal_and_transverse_speeds_km_per_s": [5.0, 2.87], "at_300_k_w_per_m_k": 0.89, "at_high_temperature_w_per_m_k": 0.99}, "thermodynamics": {"method": "Our harmonic sums over the same r²SCAN+rVV10 modes of our DFT code, at constant volume.", "known_error": "They weren't checked against measurements. They leave out anharmonicity, expansion, the glass transition and the configurational entropy.", "heat_capacity_j_per_g_k": {"100 K": 0.238, "150 K": 0.352, "200 K": 0.446, "250 K": 0.525, "300 K": 0.59, "400 K": 0.689, "500 K": 0.756, "600 K": 0.802}, "vibrational_entropy_at_300_k_j_per_k_and_mole_of_atoms": 16.4, "zero_point_energy_mev_per_atom": 96.4}, "vibrations": {"method": "Our sums over the same harmonic r²SCAN+rVV10 modes and Allen–Feldman diffusivities of our DFT code, with the cells pooled. A participation ratio is 1 where all atoms share a mode's energy equally.", "known_error": "They weren't checked against measurements. In four cells of various glasses, VASP's wavenumbers agreed within about 5 cm⁻¹ (root mean square). So small a cell describes the lowest band poorly, and overstates a localised mode's participation ratio.", "columns": ["per cent of the modes", "their mean diffusivity in mm²/s", "per cent of the conductivity at 300 K", "their mean participation ratio at Γ", "per cent of the infrared intensity at Γ, by the Born charges of every cell"], "by_wavenumber_per_cm": {"0 to 100": [9.4, 0.611, 21.9, 0.19, 0.6], "100 to 200": [13.1, 0.538, 25.9, 0.45, 1.4], "200 to 300": [11.4, 0.463, 18.1, 0.45, 1.5], "300 to 400": [12.3, 0.379, 14.4, 0.45, 4.4], "400 to 500": [11.7, 0.302, 9.4, 0.44, 10.8], "500 to 600": [5.7, 0.235, 3.0, 0.36, 3.4], "600 to 700": [5.3, 0.272, 2.6, 0.3, 3.5], "700 to 800": [6.8, 0.203, 2.0, 0.27, 6.5], "800 to 900": [3.6, 0.099, 0.4, 0.17, 4.3], "900 to 1000": [4.9, 0.092, 0.4, 0.12, 20.9], "1000 to 1100": [8.4, 0.198, 1.1, 0.21, 27.0], "1100 to 1200": [5.9, 0.248, 0.7, 0.17, 12.0], "1200 to 1300": [1.6, 0.141, 0.1, 0.06, 3.5]}}, "dielectric_response": {"method": "Perturbation theory in r²SCAN+rVV10 by our DFT code, on a shifted 2×2×2 mesh, with the ions' part from the harmonic modes at Γ. One soft mode can dominate that part in a cell, so these are medians over every cell.", "known_error": "These weren't themselves checked against measurements. In 356 oxide cells both constants were a median 2% above those of a method in VASP, whose static constant erred by about 25% against measured oxides. That one was 1.6 to 1.8 times too high for five of nine films with much La or Zr, and only 0.4 to 0.6 of the four highest measured constants, those of Nb₂O₅, SrTa₂O₆, LaLuO₃ and a bismuth borate.", "electronic_dielectric_constant": 2.42, "static_dielectric_constant": 5.98, "mean_born_charges_e": {"Al": 2.7, "Ba": 2.6, "O": -1.69, "P": 3.46, "Si": 3.2}}, "run_times": ["r²SCAN+rVV10 relaxation, perturbation theory with a field and Allen–Feldman sums in our DFT code, 6 runs (96 to 104 atoms): 431 to 521 s each on 16 vCPUs (AMD EPYC)."]}